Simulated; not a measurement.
{"formula": "KLaPuBr6", "space_group": "P-31c", "property": "Bader charges", "method": {"name": "r²SCAN+U (U = 1 eV on Pu), with Bader's analysis of the density", "program": "our DFT code", "known_error": "In our tests on over 100 crystals, our DFT code's and VASP's mean charges of an element differed by 0.01 e in the median, and by about 0.3 e at most, in perchlorates, where our DFT code's match a calculation with all the electrons."}, "notes": ["A Bader charge is not an oxidation state: in a salt it's usually smaller, and in an alloy it also counts how the atoms share the space.", "Our own script averages the atoms' charges, and gives any maximum of the density on a bond between two like atoms of a non-metal or metalloid to those atoms.", "The values leave out spin–orbit coupling.", "The remaining notes are on the crystal's structure and ground state.", "The ground state's two gaps alone don't show whether spin–orbit coupling has inverted the bands.", "With spin–orbit coupling a gap in r²SCAN+U is usually too narrow, unless the bands are inverted, so it needn't be nearer the real one than the gap without.", "r²SCAN+U can choose the wrong magnetic order, or give one to a crystal that really has none."], "caution": "The crystal's structure or ground state is in some doubt; see the notes after the results.", "values": {"mean_charges_e": {"K": 0.87, "La": 2.0, "Pu": 1.56, "Br": -0.74}, "mean_basin_volumes_Å3": {"K": 23.4, "La": 22.2, "Pu": 25.1, "Br": 45.6}}, "structure": {"cell": {"a": 7.745, "c": 13.854}, "sites": [["K", "2b", 0, 0, 0], ["La", "2c", "1/3", "2/3", 0.25], ["Pu", "2d", "2/3", "1/3", 0.25], ["Br", "12i", 0.0055, 0.3628, 0.13]], "relaxed_in": "r²SCAN+U (U = 1 eV on Pu)", "starting_structure": "a calculated one from the Alexandria database"}, "ground_state": {"method": "r²SCAN+U", "program": "our DFT code", "energy_above_hull_meV_per_atom": 25, "magnetic_order": "ferromagnetic", "kind_of_order_is_decided_in_this_method": false}, "notes_on_the_results": {"notes": ["The basins leave out 4% of the cell, where the density is under 0.001 electrons per bohr³.", "The remaining notes are on the crystal's structure and ground state.", "The ground state's moments on plutonium are the spins alone, without the orbital moments that spin–orbit coupling brings. The real moments on plutonium, and their order, may be quite different, or they may vanish.", "The magnetic order is undecided, since the lowest states are too close to rank with confidence. The spins lie 7.7 Å or more apart and hardly couple, so they would be paramagnetic at all but the lowest temperatures."]}, "run_times": {"this_property": ["Our DFT code, r²SCAN+U single point with Bader charges (18 atoms, 75 k-points, spin-polarised): 1.8 min on 16 vCPUs (Intel Xeon)."]}}